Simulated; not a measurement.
{"formula": "Sm3NbO4S3", "space_group": "Pna2_1", "property": "orbital make-up of the electronic states", "method": {"name": "r²SCAN, with Löwdin's projections of the states", "program": "our DFT code", "known_error": "In our tests on 61 crystals, our DFT code and VASP agreed within 0.05 eV on a centre and 1 point on a share nine times in ten, but another choice of orbitals often changes a share by 10 to 60% of itself, and typically moves a centre by 0.1 eV, or by 0.3 for an early metal's d and 0.7 for a metal's p."}, "notes": ["Our DFT code projects the states on free atoms' orbitals, made orthogonal by Löwdin's method, and our own script averages over energy, so counts and shares are approximate.", "A shell's centre is the mean energy of the middle 80% of its filled states, over all its element's atoms, and its marks are the means around their 10% and 90% points. Its count includes its share of the bonds, so a formally empty shell has one too.", "What a shell has below the lowest energy that is counted, as in the 2s bands of N, O and F, is left out, so its count can be short.", "Energies are from the valence-band top, and states are counted down to −12 eV. A shell may have gaps between its marks, so its centre is a mean and needn't be a level. Weight in a distant band can pull a mark far out, and the centre too.", "The shares of the highest filled and the lowest empty state are means over any states that are degenerate with them. Those within 0.3 eV can differ, since a flatter band nearby can outweigh that state.", "The rest of the states lies in shells that aren't named, such as most elements' outer s, or in no orbital, as between the atoms. Most metals' empty p shells aren't projected on, so their neighbours' counts and shares take in part of that weight.", "The d shell of Sm is wide enough to take in part of the neighbours' states, so its weight in the filled states can be too high.", "The remaining notes are on the crystal's structure and ground state.", "Sm is calculated as trivalent, with its 4f electrons held in the core, so their moment and levels are left out. Its PAW file is pslibrary's, regenerated with an added f projector that was set by agreement with VASP.", "Sm's empty 4f level may really lie below the conduction band, and narrow the gap.", "The gap in r²SCAN is usually too narrow, unless a real 4f level lies inside it."], "values": {"filled_shells": {"Sm 5d": {"electrons_per_atom": 1.5, "centre_eV": -3.21, "lower_mark_eV": -8.7, "upper_mark_eV": -0.9}, "Nb 4d": {"electrons_per_atom": 2.8, "centre_eV": -4.31, "lower_mark_eV": -5.7, "upper_mark_eV": -1.6}, "O 2p": {"electrons_per_atom": 4.8, "centre_eV": -3.36, "lower_mark_eV": -4.8, "upper_mark_eV": -1.3}, "S 3p": {"electrons_per_atom": 4.7, "centre_eV": -1.53, "lower_mark_eV": -3.5, "upper_mark_eV": -0.4}}, "shares_within_0.3_eV_of_the_valence_band_top_percent": {"S 3p": 78, "O 2p": 10, "Sm 5d": 6, "Nb 4d": 3, "the rest": 2}, "shares_within_0.3_eV_of_the_conduction_band_bottom_percent": {"Nb 4d": 65, "O 2p": 14, "Sm 5d": 11, "S 3p": 3, "the rest": 6}, "shares_of_the_highest_filled_state_percent": {"S 3p": 76, "O 2p": 17, "Sm 5d": 3, "Nb 4d": 1, "the rest": 3}, "shares_of_the_lowest_empty_state_percent": {"Nb 4d": 65, "O 2p": 15, "Sm 5d": 11, "S 3p": 2, "the rest": 7}}, "structure": {"cell": {"a": 6.704, "b": 14.314, "c": 7.672}, "sites": [["Sm", "4a", 0.2178, 0.1555, 0], ["Sm", "4a", 0.2226, 0.9174, 0.2436], ["Sm", "4a", 0.2284, 0.1663, 0.4886], ["Nb", "4a", 0.1774, 0.9273, 0.7569], ["O", "4a", 0.1172, 0.8656, 0.9705], ["O", "4a", 0.1236, 0.8876, 0.5252], ["O", "4a", 0.1328, 0.0725, 0.2552], ["O", "4a", 0.1419, 0.0613, 0.7376], ["S", "4a", -0.0014, 0.7283, 0.2527], ["S", "4a", 0.0287, 0.4925, 0.4659], ["S", "4a", 0.0497, 0.2979, 0.2347]], "relaxed_in": "r²SCAN", "starting_structure": "a measured one from the Crystallography Open Database"}, "ground_state": {"method": "r²SCAN", "program": "our DFT code", "energy_above_hull_meV_per_atom": 0, "magnetic_order_without_4f_moments": "none"}, "run_times": {"this_property": ["Our DFT code, r²SCAN single point with density of states (44 atoms, 48 k-points, 288-point k-mesh for the density of states): 5.2 min on 16 vCPUs (AMD EPYC)."]}}